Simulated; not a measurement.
{"formula": "Fe2Ga2S5", "space_group": "P6_3/mmc", "property": "Bader charges", "method": {"name": "r²SCAN+rVV10, with Bader's analysis of the density", "program": "our DFT code", "known_error": "In our tests on over 100 crystals, our DFT code's and VASP's mean charges of an element differed by 0.01 e in the median, and by about 0.3 e at most, in perchlorates, where our DFT code's match a calculation with all the electrons."}, "notes": ["Sites are numbered by element in the order of the structure's list, and are given only where an element's atoms differ by 0.05 e or more.", "A Bader charge is not an oxidation state: in a salt it's usually smaller, and in an alloy it also counts how the atoms share the space.", "Our own script averages the atoms' charges, and gives any maximum of the density on a bond between two like atoms of a non-metal or metalloid to those atoms.", "Electrons between the atoms, as in an electride, count as an atom's unless the density has a maximum there.", "The remaining notes are on the crystal's structure and ground state.", "Without a U, r²SCAN+rVV10 can turn an insulating sulfide or selenide with moments into a metal, as r²SCAN did GaV₄S₈ in our tests, though most such metals had no gap in HSE06 either.", "r²SCAN+rVV10 can give a metal moments that are too large, or that the real one lacks, and can choose the wrong order."], "caution": "The crystal's structure or ground state is in some doubt; see the notes after the results.", "values": {"mean_charges_e": {"Fe": 1.09, "Ga": 1.28, "S": -0.95}, "charges_of_unlike_sites_e": {"S1": -1.03, "S2": -0.88, "S3": -0.98}, "mean_basin_volumes_Å3": {"Fe": 10.3, "Ga": 12.6, "S": 24.7}}, "structure": {"cell": {"a": 3.638, "c": 29.57}, "sites": [["Fe", "4e", 0, 0, 0.2063], ["Ga", "4f", "1/3", "2/3", 0.5881], ["S", "2c", "1/3", "2/3", 0.25], ["S", "4f", "1/3", "2/3", 0.0537], ["S", "4f", "1/3", "2/3", 0.6624]], "relaxed_in": "r²SCAN+rVV10", "starting_structure": "a calculated one from the Materials Project"}, "ground_state": {"method": "r²SCAN+rVV10", "program": "our DFT code", "energy_above_hull_meV_per_atom": 41, "magnetic_order": "antiferromagnetic", "kind_of_order_is_decided_in_this_method": false}, "notes_on_the_results": {"notes": ["The remaining notes are on the crystal's structure and ground state.", "The magnetic order is undecided, since the states that were compared may fill their orbitals differently.", "In its magnetic order, a distortion strains the crystal by up to 0.9% and shifts atoms by up to 0.10 Å, which is averaged out in the structure that is given."]}, "run_times": {"this_property": ["Our DFT code, r²SCAN+rVV10 single point with Bader charges (36 atoms, 132 k-points, spin-polarised): 1.7 min on 16 vCPUs (AMD EPYC)."]}}